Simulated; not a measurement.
{"material": "amorphous SiO₂/largely crystalline HfO₂ with an oxide layer of Ra, at 3.6×10¹⁴ cations/cm²", "family": "thinner and thicker dipole layers between amorphous silica and largely crystalline hafnia", "design": {"dopant": "Ra", "codopant": null, "share": 50, "cations": 4}, "added_cations_1e14_per_cm2": {"Ra": 3.63}, "method": "Learned potentials made this structure. NEP89 quenched the two films, and PET-MAD relaxed them, and then, with every mass set to 25 u, melted the middle of the stack at 5000 K, held it at 3200 K for 4.5 ps, cooled it to 1400 K in 9 ps and then to 100 K, and relaxed it. r²SCAN at 500 eV (PAW, Γ point, dipole correction) then relaxed it for up to 12 steps, towards 0.12 eV/Å. Atoms tagged 0 stayed where the potentials put them, and those tagged 2 moved as one body. The undoped stacks' and crystalline oxides' values were calculated beforehand in the DFT code, with the same PAW files. A threshold shift is the vacuum step of a blank, which is the same stack with a layer of HfO₂, less this stack's. The blank's layer has as many cations as this one. What HSE06 adds to the blank is taken from a blank with eight. No cell was tested for whether bonds still join the silica to the hafnia.", "check_against_measurements": "At this dose the method failed its check. With La, Al and Y, mean shifts from the blank were 0.165 V off, where predicting no shift gives 0.166, though the three came out in the measured order. From the stack with no layer, which wasn't the check's zero, they were 0.05 V off. The measured values were interpolated or scaled from other doses, and the other elements and quantities are unchecked at this one. No measured shift was compared for Ra.", "limits": "There is no silicon channel, gate metal or fixed charge, and the layer was put at the interface by hand. The potentials have no explicit long-range electrostatics. PET-MAD's energies favour large dipoles more than r²SCAN's do, so it probably exaggerates differences between layers. The slab's free faces can set its gap. The melt's height is fixed by an assumed volume for each oxide, which the added thickness mostly repeats.", "note": "This is one small glass. Its step scatters from glass to glass by 0.6 to 1.2 V, depending on the layer, so only the mean of many is a prediction. A state's shares are as the DFT code divides it among the atoms, and another division would give other shares.", "zero_of_the_shifts": "The blank only adds HfO₂ to HfO₂, which should shift nothing, yet its vacuum step lies 0.21 ± 0.05 V from that of the stack with no layer, for an unknown cause. So the zero of these shifts is unsure by about that much, and those from the blank were mostly more negative than the measured ones.", "threshold_shift_of_all_cells_V": {"mean": -0.875, "standard_error": 0.082, "cells": 128, "mean_from_the_stack_with_no_layer": -0.662}, "r2SCAN": {"vacuum_step_hafnia_less_silica_eV": -0.925, "slab_gap_eV": 4.064, "highest_filled_state_shares": {"O": 0.93, "Si": 0.01, "Hf": 0.04, "Ra": 0.03}, "lowest_empty_state_shares": {"O": 0.58, "Si": 0.03, "Hf": 0.27, "Ra": 0.12}, "threshold_shift_V": -0.957, "largest_force_left_eV_per_angstrom": 0.113, "dopants": {"Ra": {"effective_coordination_number": 5.55, "oxygen_bond_angstrom": 2.8, "share_of_its_oxygens_on_Si": 0.58, "share_of_its_oxygens_on_Hf": 0.53}}, "Si_O_Si_bridges": 45, "oxygens_on_one_Si": 6, "O_O_bonds": 0}, "structure_from_the_learned_potentials": {"cell_angstrom": [10.5, 10.5, 28.0], "elements": "O O Si O O O O Si O O O Si O O O Si O Si Si O O O O O O O Si O Si Si O O O Si O O Si O Si O Si O O O O Si O O Si O Si O O O O Si O O Si O O Si Si O O Si Si O Si Si O O O Hf O Hf O Hf Hf Hf Hf Hf O O O O O Hf O O O O O O O Hf O Hf O Hf O Hf O O Hf O Hf O Hf O O O Hf O O O O Hf O O O O O Hf O Hf Hf O O O Hf O Hf O O O O Hf O Hf O O O O O O O Ra Ra Ra O Ra", "tags": "01110110011110011111010011011001010100000110011000001100011110110000110111122212122222121112121122212221112212111122212212121121121111112222212111111111", "positions_angstrom": [[8.967, 6.445, 8.103], [10.135, 0.45, 13.017], [2.401, 3.228, 11.579], [5.018, 6.932, 9.557], [9.405, 0.626, 7.989], [8.0, 3.284, 11.977], [9.249, 4.833, 10.241], [9.169, 3.607, 6.234], [5.308, 5.463, 5.276], [5.03, 0.547, 14.686], [7.988, 8.657, 12.381], [7.653, 7.155, 11.788], [6.015, 9.179, 10.807], [7.286, 8.563, 7.867], [1.901, 3.538, 7.516], [0.698, 0.602, 11.88], [8.189, 10.454, 10.25], [2.025, 4.362, 8.908], [9.562, 10.37, 9.393], [2.757, 9.489, 9.582], [4.008, 9.13, 7.356], [3.612, 4.776, 9.1], [6.119, 5.39, 7.708], [0.86, 5.498, 8.777], [4.076, 0.282, 11.426], [7.184, 0.643, 12.52], [3.455, 10.267, 8.351], [10.342, 4.312, 12.763], [3.059, 9.552, 11.156], [6.698, 5.622, 6.156], [3.082, 10.198, 5.194], [0.218, 0.511, 10.315], [2.336, 0.606, 7.528], [7.33, 9.9, 11.469], [7.866, 4.524, 5.809], [1.683, 1.862, 12.154], [9.377, 0.523, 6.362], [7.292, 7.122, 5.801], [1.704, 3.716, 5.914], [3.676, 7.601, 5.06], [1.979, 0.696, 5.933], [1.724, 9.76, 12.023], [6.036, 6.88, 12.005], [3.804, 6.419, 7.24], [4.608, 0.813, 8.874], [5.43, 2.058, 14.802], [6.133, 1.941, 10.683], [8.884, 2.026, 5.91], [8.414, 7.812, 8.778], [9.402, 3.874, 7.819], [4.685, 5.792, 8.431], [0.396, 0.261, 5.785], [1.533, 3.61, 10.242], [4.201, 2.974, 15.425], [2.661, 4.949, 5.351], [9.754, 5.168, 8.724], [0.123, 4.007, 5.552], [2.76, 4.345, 12.644], [6.808, 2.225, 12.127], [3.766, 8.146, 11.607], [7.827, 7.297, 10.201], [7.172, 8.71, 6.233], [9.112, 4.492, 11.823], [3.756, 2.715, 10.798], [8.358, 9.813, 5.864], [4.127, 9.036, 5.739], [3.829, 6.07, 5.657], [2.122, 2.226, 5.357], [5.187, 7.769, 10.904], [4.617, 1.451, 10.398], [5.762, 9.239, 5.567], [9.694, 8.777, 9.065], [6.8, 2.311, 15.69], [7.473, 3.109, 17.429], [4.046, 1.559, 18.493], [3.814, 9.343, 21.405], [0.313, 5.462, 22.885], [2.061, 1.506, 22.508], [3.855, 8.12, 17.24], [7.31, 4.099, 21.415], [5.563, 5.608, 18.784], [2.062, 6.759, 22.513], [9.052, 5.509, 20.933], [7.314, 7.907, 22.94], [9.05, 0.258, 20.922], [0.312, 7.905, 22.936], [3.837, 6.785, 18.85], [0.312, 4.096, 21.41], [2.176, 9.568, 17.273], [0.326, 1.614, 19.16], [7.312, 9.568, 19.318], [5.565, 8.229, 21.124], [1.951, 7.036, 17.157], [2.061, 5.508, 20.93], [0.266, 6.863, 18.991], [0.322, 8.338, 17.411], [7.31, 2.654, 22.937], [7.312, 9.345, 21.405], [9.058, 2.983, 21.121], [9.078, 5.725, 18.798], [9.061, 8.229, 21.121], [0.311, 9.344, 21.406], [7.306, 0.212, 22.879], [9.23, 1.804, 17.163], [7.298, 8.179, 17.759], [0.335, 9.64, 19.148], [9.058, 1.508, 22.507], [5.56, 2.982, 21.124], [2.104, 0.411, 18.768], [5.563, 5.511, 20.931], [7.162, 1.536, 18.639], [5.744, 6.919, 17.172], [0.324, 2.999, 17.735], [3.797, 9.619, 19.282], [3.813, 0.209, 22.878], [2.064, 2.979, 21.118], [0.312, 2.652, 22.93], [9.074, 0.458, 18.804], [5.559, 0.259, 20.919], [3.812, 7.904, 22.935], [5.633, 9.468, 17.296], [2.062, 8.229, 21.121], [7.401, 4.301, 19.197], [5.564, 6.758, 22.518], [7.312, 6.818, 19.195], [3.636, 3.182, 17.387], [5.56, 1.505, 22.508], [0.3, 4.34, 19.269], [5.582, 4.085, 17.386], [0.304, 0.211, 22.878], [5.534, 0.24, 18.843], [8.914, 9.566, 17.368], [2.023, 5.775, 18.773], [0.172, 8.528, 15.449], [1.935, 4.37, 17.193], [9.179, 4.335, 17.188], [7.309, 5.462, 22.895], [9.061, 6.759, 22.517], [3.809, 2.651, 22.937], [3.812, 4.096, 21.412], [2.059, 0.256, 20.925], [1.938, 1.834, 17.179], [3.812, 5.461, 22.887], [3.73, 4.3, 19.192], [8.948, 7.056, 17.176], [8.416, 5.933, 12.473], [5.814, 2.741, 13.307], [8.606, 10.45, 14.862], [4.437, 5.555, 14.105], [0.097, 5.942, 14.743], [3.738, 7.898, 15.326], [2.602, 10.24, 14.692]]}, "structure_after_r2SCAN": {"cell_angstrom": [10.5, 10.5, 28.0], "elements": "O O Si O O O O Si O O O Si O O O Si O Si Si O O O O O O O Si O Si Si O O O Si O O Si O Si O Si O O O O Si O O Si O Si O O O O Si O O Si O O Si Si O O Si Si O Si Si O O O Hf O Hf O Hf Hf Hf Hf Hf O O O O O Hf O O O O O O O Hf O Hf O Hf O Hf O O Hf O Hf O Hf O O O Hf O O O O Hf O O O O O Hf O Hf Hf O O O Hf O Hf O O O O Hf O Hf O O O O O O O Ra Ra Ra O Ra", "tags": "01110110011110011111010011011001010100000110011000001100011110110000110111122212122222121112121122212221112212111122212212121121121111112222212111111111", "positions_angstrom": [[8.967, 6.445, 8.103], [10.297, 0.338, 13.239], [2.445, 3.136, 11.58], [5.001, 6.911, 9.569], [9.405, 0.626, 7.989], [7.845, 3.262, 12.004], [9.198, 4.771, 10.203], [9.169, 3.607, 6.234], [5.308, 5.463, 5.276], [5.14, -0.291, 14.258], [8.024, 8.52, 12.3], [7.642, 7.024, 11.732], [5.972, 9.112, 10.863], [7.286, 8.563, 7.867], [1.901, 3.538, 7.516], [0.699, 0.526, 11.976], [8.089, 10.305, 10.131], [2.031, 4.36, 8.912], [9.531, 10.342, 9.397], [2.735, 9.474, 9.553], [4.008, 9.13, 7.356], [3.618, 4.765, 9.082], [6.119, 5.39, 7.708], [0.86, 5.498, 8.777], [4.034, 0.232, 11.402], [7.422, 0.504, 12.496], [3.455, 10.267, 8.351], [10.319, 4.031, 12.6], [3.032, 9.501, 11.132], [6.698, 5.622, 6.156], [3.082, 10.198, 5.194], [0.073, 0.479, 10.442], [2.336, 0.606, 7.528], [7.344, 9.776, 11.436], [7.866, 4.524, 5.809], [1.712, 1.777, 12.098], [9.377, 0.523, 6.362], [7.292, 7.122, 5.801], [1.704, 3.716, 5.914], [3.676, 7.601, 5.06], [1.979, 0.696, 5.933], [1.694, 9.663, 11.99], [6.024, 6.779, 11.997], [3.804, 6.419, 7.24], [4.608, 0.813, 8.874], [5.419, 1.206, 14.653], [6.166, 1.754, 10.723], [8.884, 2.026, 5.91], [8.414, 7.812, 8.778], [9.402, 3.874, 7.819], [4.685, 5.792, 8.431], [0.396, 0.261, 5.785], [1.594, 3.617, 10.263], [4.104, 1.897, 15.372], [2.661, 4.949, 5.351], [9.754, 5.168, 8.724], [0.123, 4.007, 5.552], [2.842, 4.174, 12.726], [6.851, 2.016, 12.163], [3.711, 8.085, 11.585], [7.789, 7.234, 10.151], [7.172, 8.71, 6.233], [9.05, 4.385, 11.781], [3.826, 2.692, 10.799], [8.358, 9.813, 5.864], [4.127, 9.036, 5.739], [3.829, 6.07, 5.657], [2.122, 2.226, 5.357], [5.152, 7.704, 10.95], [4.631, 1.384, 10.415], [5.762, 9.239, 5.567], [9.719, 8.753, 9.046], [6.759, 1.368, 15.599], [7.379, 2.061, 17.383], [3.955, 0.482, 18.38], [3.72, 8.24, 21.319], [0.219, 4.359, 22.799], [1.967, 0.403, 22.422], [3.722, 7.087, 17.157], [7.216, 2.996, 21.329], [5.473, 4.547, 18.69], [1.969, 5.656, 22.427], [8.958, 4.406, 20.847], [7.22, 6.804, 22.854], [8.956, -0.845, 20.836], [0.218, 6.802, 22.85], [3.755, 5.714, 18.737], [0.218, 2.993, 21.324], [2.159, 8.558, 17.188], [0.24, 0.553, 19.065], [7.205, 8.476, 19.234], [5.471, 7.126, 21.038], [1.829, 6.03, 17.127], [1.967, 4.405, 20.844], [0.168, 5.786, 18.958], [0.165, 7.304, 17.286], [7.216, 1.551, 22.852], [7.218, 8.242, 21.319], [8.965, 1.88, 21.035], [8.99, 4.677, 18.722], [8.967, 7.126, 21.035], [0.217, 8.241, 21.321], [7.212, -0.891, 22.793], [9.13, 0.767, 17.115], [7.198, 7.122, 17.652], [0.231, 8.573, 19.026], [8.964, 0.405, 22.421], [5.466, 1.879, 21.038], [2.021, -0.643, 18.671], [5.469, 4.408, 20.846], [7.053, 0.455, 18.555], [5.668, 5.841, 17.021], [0.227, 1.963, 17.652], [3.709, 8.542, 19.222], [3.72, -0.894, 22.792], [1.97, 1.876, 21.032], [0.218, 1.549, 22.845], [8.972, -0.603, 18.707], [5.465, -0.844, 20.834], [3.718, 6.8, 22.85], [5.505, 8.414, 17.205], [1.968, 7.126, 21.035], [7.281, 3.229, 19.151], [5.47, 5.655, 22.432], [7.198, 5.754, 19.089], [3.541, 2.134, 17.301], [5.466, 0.402, 22.422], [0.225, 3.264, 19.203], [5.488, 3.041, 17.313], [0.21, -0.892, 22.792], [5.434, -0.836, 18.763], [8.762, 8.555, 17.249], [1.918, 4.72, 18.704], [0.19, 7.701, 15.388], [1.855, 3.341, 17.126], [9.057, 3.28, 17.184], [7.215, 4.359, 22.809], [8.967, 5.656, 22.431], [3.715, 1.548, 22.852], [3.718, 2.992, 21.326], [1.965, -0.847, 20.839], [1.841, 0.793, 17.083], [3.718, 4.358, 22.801], [3.641, 3.224, 19.126], [8.883, 6.043, 17.133], [8.393, 5.813, 12.429], [5.793, 2.28, 13.372], [8.632, 9.74, 14.808], [5.023, 4.935, 14.096], [1.045, 5.226, 14.484], [3.612, 6.844, 15.24], [2.559, 9.505, 14.69]]}, "run_times": ["melt and quench of 2 cells with the learned potential PET-MAD, 64 runs (152 atoms): 1,861 to 4,522 s each on 4 vCPUs (AMD EPYC, Intel Xeon).", "r²SCAN relaxation, 128 runs (152 atoms): 225 to 1,373 s each on 16 vCPUs (AMD EPYC, Intel Xeon).", "HSE06 single point, 4 runs (152 atoms): 377 to 443 s each on 16 vCPUs (AMD EPYC)."]}